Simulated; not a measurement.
{"film": "amorphous In–Ga–Zn oxide (In:Ga:Zn = 1:3:2)", "defect": "one added H", "method": "Plane-wave PAW DFT in VASP 6.6.1, with the potentials In_d, Ga_d_GW, Zn, O and H, at 450 eV, in a periodic amorphous cell of about 72 metal atoms, made self-consistent at the one k-point (¼, ¼, ¼). Each run begins with a rough one in PBEsol, which in a charged cell gives a BRMIX warning, as it starts from neutral atoms. Every run is a single point at a structure that r²SCAN relaxed in our DFT code, in a cell that a learned potential had quenched. A defect's structure is a minimum from a search about one site. It needn't be the lowest there, nor its charge the stable one. The cell has one defect for about 100 O, and a uniform background cancels any charge. Its O are matched to the perfect film's by the least movement, which also names any vacant site, and a distance from the defect is from the nearest of that site and its H. r²SCAN and LAK are meta-GGAs, and HSE06 is a screened hybrid. A shift is a core electron's binding energy, as XPS sees it, less its element's mean in the perfect cell. An initial-state shift has no hole, and is that of the depth of r²SCAN's 1s level, for the metals too. A shift with the hole comes from the cost in total energy of taking an electron from one atom's O 1s, In 3d, Ga 2p or Zn 2p shell and out of the cell, while the valence electrons relax, without spin, and the atoms and the other core electrons are held. That cost less the 1s level's depth is set against its mean over eight O, or two atoms of that metal, drawn at random from the perfect cell, and the difference is added to the initial-state shift. A defect's cell is aligned with the perfect one on the levels of the half of the atoms that lie furthest from the defect. The atoms described are any hydroxyl's O, the nearest metal to any H on metal and, where electrons are trapped, the nearby metal or pair of metals whose spheres gain most s electrons in r²SCAN. Beside an H, those must also match the metals that hold the electrons in our DFT code. If that leaves no O or no metal, the most changed one is added, which is that within 4 Å whose 1s level the defect moves most, up or down. In, Ga and Zn count as bonded to O within 2.65, 2.35 and 2.5 Å, and to H within 2.45, 2.2 and 2.25, and H to O within 1.3.", "film's_making": "The film is modelled by 8 cubic, periodic and stoichiometric cells of 168 atoms, with no surface and no hydrogen of their own. A learned potential cooled each from a melt, at 10 K/ps from 1,900 to 700 K, at no pressure. r²SCAN relaxed the cells to zero pressure, though a cube keeps a shear stress of about 1 GPa, and aged them: it put a vacancy (neutral, and +2) or a proton at each O, or a hydride beside each metal atom, relaxed, undid that and relaxed again, and kept any form that was over 0.04 eV lower with no O–O or metal–metal bond. A wider search can still find lower ones. A sputtered or ALD film isn't made so, and its structure may differ.", "known_errors": "An initial-state shift can have the wrong sign beside a defect: in our first 450 or so defects, r²SCAN's hole added 0.4 to 1.0 eV at a hydroxyl, and took 0.3 to 1.0 eV from a metal with trapped electrons, 0.2 ± 0.1 from a hydride's metal and 0.1 ± 0.2 from an O beside a vacancy. Beside a charged defect that was alone, with no free carriers, the shifts would be roughly 0.2 eV higher for each positive charge and lower for each negative one, which can be 100% of them, and that isn't added. The few drawn atoms leave the zero of the shifts with a hole unsure by about 0.04 eV, or 8% of a shift of 0.5 eV. In five defects' cells, a cutoff of 600 eV or four k-points moved r²SCAN's shifts by at most 0.01 eV, or 2% of their mean size. Between gases, such shifts were within about 5% of those of PySCF with all electrons, though each metal had only two or three gases. No larger cell was tried, and no second code has repeated a film.", "lab_check": "Against hydroxyls' measured O 1s shifts in eight crystalline hydroxides and oxyhydroxides, r²SCAN's were 14% (0.16 eV) off on average, mostly too small, which passes our bar of 25%. LAK's and HSE06's were 12% off. In amorphous InGaZnO₄, ZnGa₂O₄ and ZnAl₂O₄, seven separations of O 1s from a metal's line, less the same in that metal's own oxide, were 92% (0.23 eV) off in r²SCAN, which misses that bar, though the sources themselves scatter by 0.1 to 0.3 eV. The shifts of metal–metal bonds in GaSe and InSe had the right sign and were 33% too small, but are too few for a test. No shift at a vacancy or a hydride was checked.", "series": "XPS shifts: added H atoms in amorphous In–Ga–Zn oxide (In:Ga:Zn = 1:3:2)", "cell": {"name": "cell 8, site 146", "atoms_with_no_defect": "In12 Ga36 Zn24 O96", "side_Å": 12.84, "film's_density_g/cm³": 5.48}, "charge": "+1", "hydrogen_is": "a hydroxyl", "atoms_within_4_Å_of_the_defect_or_described_below,_by_their_numbers_in_this_cell,_xyz_in_Å": "H 168: 0.00 0.00 0.00; O 130: -0.80 0.24 -0.49; O 113: 0.72 -2.02 -0.29; Zn 52: -2.23 0.33 0.92; In 9: -0.75 -1.55 -1.78; Zn 68: -0.14 2.14 -1.46; O 79: -1.09 0.71 2.49; Ga 18: 0.06 -2.41 1.46; O 128: 1.07 -1.25 2.50; O 119: 1.73 1.75 -1.74; O 160: -1.76 -2.26 1.14; O 81: 0.30 -0.45 -3.20; O 163: 2.09 2.44 1.10; Zn 58: 2.12 0.12 -2.72; Ga 22: 0.28 0.03 3.54; Ga 31: 2.43 -2.46 -0.83; O 125: -2.91 2.11 0.21; O 114: -1.70 2.15 -2.56; O 138: 3.27 -1.07 -1.71; Ga 12: 2.84 2.55 -0.56; O 115: -0.27 3.90 -0.37; Ga 21: 2.81 1.40 2.41", "atoms": [{"line": "O 1s of atom 130", "is": "a hydroxyl's O", "neighbours_(and_how_many_O_each_metal_has)": "Zn at 2.01 Å (4 O), In at 2.21 Å (5 O), Zn at 2.23 Å (4 O); H at 0.971 Å", "from_the_defect_Å": 0.97, "in_the_perfect_film": "Zn at 1.89 Å (4 O), Zn at 1.98 Å (4 O), In at 2.04 Å (5 O)", "moved_from_there_Å": 0.33, "initial-state_shift_in_r²SCAN_eV": 0.99, "of_which_the_change_from_the_perfect_film_eV": 1.97, "shift_with_the_hole_eV": {"r²SCAN": 1.46, "LAK": 1.59, "HSE06": 1.49}}, {"line": "In 3d of atom 9", "is": "the most changed metal within 4 Å", "neighbours": "O at 2.09, 2.09, 2.14, 2.18 and 2.21 Å; nearest metal Ga at 3.25 Å", "from_the_defect_Å": 2.48, "in_the_perfect_film": "O at 2.04, 2.12, 2.12, 2.14 and 2.24 Å; nearest metal Ga at 3.19 Å", "moved_from_there_Å": 0.06, "initial-state_shift_in_r²SCAN_eV": 0.38, "of_which_the_change_from_the_perfect_film_eV": 0.63, "shift_with_the_hole_eV": {"r²SCAN": 0.38, "LAK": 0.39, "HSE06": 0.4}}], "other_atoms_within_4_Å": {"columns": "the atom (and its neighbours), its distance from the defect in Å, its initial-state shift in r²SCAN, and the change in that from the perfect film, in eV", "rows": ["O 113 (InGa2) 2.17 0.14 0.31", "Zn 52 (4 O) 2.44 0.07 0.45", "Zn 68 (4 O) 2.59 -0.06 0.35", "O 79 (Ga2Zn) 2.81 0.10 0.12", "Ga 18 (4 O) 2.82 -0.04 0.15", "O 128 (Ga2Zn) 2.99 0.27 0.09", "O 119 (GaZn2) 3.01 -0.10 0.17", "O 160 (Ga2Zn) 3.08 0.08 0.13", "O 81 (InZn2) 3.24 -0.07 0.17", "O 163 (Ga2Zn) 3.40 0.32 0.07", "Zn 58 (4 O) 3.45 -0.37 0.06", "Ga 22 (4 O) 3.55 0.01 0.05", "Ga 31 (4 O) 3.55 -0.13 0.11", "O 125 (In2Zn2) 3.60 -0.38 0.15", "O 114 (InGaZn) 3.75 -0.30 0.26", "O 138 (GaZn2) 3.84 -0.24 0.04", "Ga 12 (4 O) 3.85 0.12 0.07", "O 115 (GaZn3) 3.92 0.01 0.12", "Ga 21 (4 O) 3.96 -0.11 0.00"]}, "initial-state_shifts_in_r²SCAN_of_the_cell's_95_O_other_than_a_hydroxyl's": {"mean_change_from_the_perfect_film_of_the_11_within_4_Å_eV": 0.15, "greatest_eV": {"here": 1.01, "at_the_same_sites_in_the_perfect_film": 1.01}, "number_over_+0.8_eV": {"here": 2, "at_the_same_sites_in_the_perfect_film": 2}}, "rough_addition_to_the_shifts_beside_the_defect_if_it_were_alone,_with_no_background_or_free_carriers,_as_a_point_charge_in_the_film's_calculated_static_permittivity_eV": 0.23, "mean_seconds_for_one_hole_on_16_vCPUs,_with_the_last_two_starting_from_r²SCAN's_orbitals": {"the start in PBEsol": 266, "r²SCAN": 443, "LAK": 434, "HSE06": 2841}, "run_times": ["r²SCAN ground state, with core levels and field gradients, in VASP, 2 runs (168 to 169 atoms): 823 to 898 s each on 16 vCPUs (AMD EPYC, Intel Xeon).", "single points with a core hole in r²SCAN, then LAK, then HSE06, in VASP, 2 runs (169 atoms): 3,089 to 4,883 s each on 16 vCPUs (AMD EPYC).", "LAK ground state, with core levels and field gradients, in VASP (169 atoms): 810 s on 16 vCPUs (AMD EPYC).", "HSE06 ground state, with core levels and field gradients, in VASP (169 atoms): 2,993 s on 16 vCPUs (Intel Xeon)."]}